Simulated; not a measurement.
{"formula": "SmRh3B", "space_group": "Pm-3m", "property": "optical response and colour of a metal", "method": {"name": "r²SCAN", "program": "our DFT code", "known_error": "In our tests on 21 metals, its reflectance near 633 nm missed the measured one by 4 percentage points in the median, but by 19 to 28 in copper, TiN and AuAl₂, and in an earlier test by 38 in VN."}, "notes": ["The spectrum is that of independent particles, without local fields or spin–orbit coupling. The free electrons' damping isn't calculated, but taken as 0.1 eV. The transitions between bands are smeared by 0.1 eV, and their lifetimes, which would smooth peaks and dips, are left out.", "A reflectance is a flat surface's at normal incidence, and the colour is that of its mirror reflection in daylight. They and ε are means over polarisations. The film is free-standing and has that mean ε, and the sunlight is AM1.5G. The sphere is far smaller than the wavelength, and a value for a range is a mean over photon energy.", "These are the figures of the magnetic order that is given, and can change much with that order. The plasma energy and colour can be far off if the moments are false. The 4f electrons of Sm are held in the core, so every transition from or to them is missing.", "The lowest plasmon is taken as the first energy at which ε₁ rises through zero with an ε₂ under 2, or under 5 if that zero is sharp. The strongest peak of energy loss can lie far higher.", "The remaining notes are on the crystal's structure and ground state.", "Sm is calculated as trivalent, with its 4f electrons held in the core, so their moment and levels are left out. Its PAW file is pslibrary's, regenerated with an added f projector that was set by agreement with VASP."], "caution": "The crystal's structure or ground state is in some doubt; see the notes after the results.", "structure": {"cell": {"a": 4.204}, "sites": [["Sm", "1a", 0, 0, 0], ["Rh", "3c", 0, 0.5, 0.5], ["B", "1b", 0.5, 0.5, 0.5]], "relaxed_in": "r²SCAN", "starting_structure": "a measured one from the Crystallography Open Database"}, "values": {"unscreened_plasma_energy_of_free_electrons_eV": 3.72, "lowest_plasmon_eV": 7.64, "interband_onset_eV": null, "reflectance_percent": {"450 nm": 61, "550 nm": 52, "633 nm": 54, "650 nm": 54}, "permittivity_at_633_nm": {"ε1": 14, "ε2": 28}, "interband_ε2": {"0.5 eV": 17, "0.75 eV": 14, "1 eV": 10, "1.25 eV": 15, "1.5 eV": 18, "2 eV": 27, "3 eV": 15, "5 eV": 9.7}, "colour_CIELAB": {"L*": 78, "a*": 2, "b*": -6, "C*": 6}, "sunlight_absorbed_by_an_opaque_piece_percent": 48, "daylight_through_a_10_nm_film_percent": 16, "absorption_of_a_small_sphere_in_water_um2_per_um3": {"400 to 700 nm": 10, "700 to 1350 nm": 3.6}, "mean_interband_ε2_from_800_to_2500_nm": 14}, "ground_state": {"method": "r²SCAN", "program": "our DFT code", "energy_above_hull_meV_per_atom": 0, "magnetic_order_without_4f_moments": "ferromagnetic", "kind_of_order_is_decided_in_this_method": false}, "notes_on_the_results": {"notes": ["The mean ε₁ first rises through zero at 0.75 eV, but with an ε₂ of 17 that is too damped to count as a plasmon. The lowest zero that is sharp, or has little loss, is the plasmon at 7.64 eV.", "Up to 8 eV, the mean ε₂ of the transitions between bands has local peaks of 32 at 2.5 eV and 14 at 4.6 eV. It is already over 1 at 0.3 eV, the lowest energy that is looked at, so no onset is given. A clear window, in which it stays under 1 just above the plasmon, is looked for only where the plasmon lies under 5 eV.", "Between 0.5 and 5 eV, a small sphere of it in water absorbs with its most prominent peak at 3.77 eV, where its cross-section for each volume is 35 μm² per μm³ and ε is 0.49 + 9.9i. By 5 eV that cross-section has risen further, to 53. The sphere's plasmon needs ε₁ near −3.5 and a small ε₂.", "The remaining notes are on the crystal's structure and ground state.", "The magnetic order is undecided, since the lowest states are too close to rank with confidence. DFT often gives a metal weak moments, outside its 4f shells, that the real one lacks, so this one's may not be real."]}, "run_times": {"this_property": ["Our DFT code, r²SCAN single point with independent-particle optics (5 atoms, 1,372 k-points, 44 empty bands, spin-polarised): 4.2 min on 4 vCPUs (AMD EPYC)."]}}